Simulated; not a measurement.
{"formula": "CuTa2O6", "space_group": "Imm2", "property": "phonon spectrum", "method": {"name": "harmonic phonons by finite displacements in r²SCAN", "program": "Our DFT code for the forces and phonopy 4.13 for the interpolation, with our own scripts for the force constants and sums", "known_error": "In our tests of r²SCAN, 11 of 136 crystals with a measured structure had an imaginary mode, and in 7 crystals whose lowest mode was at 20i to 73i cm⁻¹, VASP's lay within 9 cm⁻¹ of it."}, "notes": ["The force constants are from frozen waves at 8 distinct wavevectors, on a superlattice that is at least 10 Å across.", "In its magnetic state the force constants repeat in a cell 2 times the primitive one, in which modes are counted.", "The LO–TO splitting is from Born charges and ε∞ found by perturbation theory in our DFT code with PBEsol+U, on the crystal as relaxed in PBEsol+U, with a U of 7 eV on Cu, so the longitudinal modes and the highest frequency are less sure than the rest.", "The modes are counted in a larger cell than the crystal's primitive one, and each wave holds several of the crystal's own. So Γ, the zone's boundary and a wave that doubles the cell are here the larger cell's, and no frequency counts as the crystal's value at one of those.", "A negative frequency is an imaginary one.", "Wavevectors q are in the reciprocal axes of the conventional cell.", "The values leave out spin–orbit coupling.", "The remaining notes are on the crystal's structure and ground state.", "r²SCAN can choose the wrong magnetic order, or give one to a crystal that really has none."], "caution": "Some of these results are doubtful; see the notes after them.", "structure": {"cell": {"a": 5.654, "b": 7.418, "c": 5.178}, "sites": [["Cu", "2a", 0, 0, 0], ["Ta", "4d", 0, 0.2534, 0.4224], ["O", "2a", 0, 0, 0.5693], ["O", "2b", 0, 0.5, 0.3099], ["O", "8e", 0.2247, 0.1853, 0.1301]], "relaxed_in": "r²SCAN", "starting_structure": "a calculated one from the Materials Project"}, "values": {"has_imaginary_modes": true, "most_imaginary_frequency_cm-1": -22, "most_imaginary_at": "Γ, in the larger cell", "highest_frequency_cm-1": 942, "dispersion_in_the_larger_cell_cm-1": {"(ζ, 0, 0)": {"ζ = 0": [-22, 0, 0, 0, 48, 69, 73, 73, 91, 127, 160, 163, 177, 185, 188, 203, 229, 233, 234, 248, 248, 257, 264, 268, 271, 291, 299, 338, 351, 355, 356, 366, 376, 387, 393, 409, 416, 420, 436, 459, 493, 503, 506, 522, 539, 585, 636, 637, 645, 646, 792, 848, 893, 924], "ζ = 1/4*": [-17, 22, 53, 86, 91, 101, 101, 102, 122, 122, 157, 161, 179, 182, 184, 209, 214, 231, 242, 247, 256, 260, 265, 268, 275, 293, 299, 337, 345, 347, 355, 361, 371, 390, 397, 400, 405, 413, 442, 464, 483, 496, 508, 527, 550, 609, 626, 641, 647, 650, 813, 854, 882, 914], "ζ = 1/2": [13, 13, 98, 98, 114, 114, 135, 135, 139, 139, 162, 162, 174, 174, 199, 199, 214, 214, 244, 244, 262, 262, 273, 273, 281, 281, 311, 311, 354, 354, 359, 359, 383, 383, 384, 384, 398, 398, 462, 462, 480, 480, 513, 513, 596, 596, 638, 638, 651, 651, 852, 852, 883, 883]}, "(0, ζ, 0)": {"ζ = 0": [-22, 0, 0, 0, 69, 73, 73, 91, 127, 139, 155, 160, 163, 185, 188, 191, 203, 229, 234, 248, 257, 259, 264, 268, 271, 299, 330, 338, 351, 355, 356, 376, 384, 387, 393, 409, 416, 436, 459, 464, 478, 506, 522, 539, 543, 585, 611, 637, 645, 646, 728, 848, 893, 942], "ζ = 1/4*": [31, 34, 59, 59, 79, 86, 92, 94, 129, 139, 155, 162, 170, 172, 176, 195, 205, 234, 237, 251, 251, 262, 266, 267, 269, 289, 329, 340, 348, 348, 350, 378, 381, 392, 394, 417, 418, 441, 458, 480, 488, 507, 526, 535, 540, 594, 600, 634, 638, 643, 751, 830, 905, 938], "ζ = 1/2": [51, 51, 51, 51, 97, 97, 128, 128, 143, 143, 153, 153, 155, 155, 181, 181, 235, 235, 239, 239, 258, 258, 267, 267, 270, 270, 330, 330, 342, 342, 371, 371, 376, 376, 407, 407, 440, 440, 467, 467, 516, 516, 533, 533, 561, 561, 613, 613, 640, 640, 793, 793, 924, 924]}, "(0, 0, ζ)": {"ζ = 0": [-22, 0, 0, 0, 48, 69, 73, 73, 91, 127, 155, 160, 185, 188, 191, 197, 203, 229, 233, 234, 248, 257, 259, 264, 268, 299, 309, 330, 338, 351, 356, 376, 387, 389, 409, 416, 420, 436, 454, 459, 464, 503, 521, 522, 539, 543, 585, 636, 637, 645, 791, 848, 893, 924], "ζ = 1/4*": [-16, 23, 49, 79, 80, 82, 91, 105, 118, 127, 151, 175, 182, 191, 205, 208, 211, 218, 219, 238, 239, 253, 265, 267, 290, 292, 321, 324, 337, 347, 353, 355, 380, 383, 392, 403, 430, 446, 456, 463, 471, 499, 525, 538, 539, 554, 602, 622, 630, 635, 808, 858, 880, 916], "ζ = 1/2": [17, 17, 82, 82, 105, 105, 124, 124, 147, 147, 162, 162, 189, 189, 196, 196, 223, 223, 230, 230, 237, 237, 285, 285, 287, 287, 315, 315, 343, 343, 362, 362, 368, 368, 373, 373, 451, 451, 455, 455, 488, 488, 533, 533, 582, 582, 591, 591, 626, 626, 846, 846, 889, 889]}}, "density_of_states": {"bin_width_cm-1": 50, "percent_of_modes": [1, 7, 10, 10, 8, 11, 8, 10, 6, 4, 7, 4, 6, 1, 0, 0, 3, 2, 2], "percent_imaginary": 0.1}, "mean_frequency_cm-1": null, "zero_point_energy_meV_per_atom": null, "vibrational_entropy_J_per_K_mol_atoms": null, "isochoric_heat_capacity_J_per_K_mol_atoms": null}, "ground_state": {"method": "r²SCAN", "program": "our DFT code", "energy_above_hull_meV_per_atom": 69, "magnetic_order": "antiferromagnetic"}, "notes_on_the_results": {"notes": ["There are imaginary modes at 2 of the 8 wavevectors that were calculated. The lowest calculated mode is 22i cm⁻¹ at Γ. It has 99% of its kinetic energy on Ta. Ta moves furthest. So the crystal would probably distort at 0 K, unless zero-point motion prevents it. Heat can make such a structure stable, which harmonic phonons can't show.", "At Γ the optical modes are at 22i, 48, 69, 73, 73, 91, 127, 155, 160, 163, 185, 188, 191, 203, 229, 233, 234, 248, 257, 259, 264, 268, 271, 299, 330, 338, 351, 355, 356, 376, 387, 393, 409, 416, 420, 436, 459, 464, 503, 506, 522, 539, 543, 585, 636, 637, 645, 646, 848, 893 and 924 cm⁻¹. That is without the field of a longitudinal wave, with which the highest is 942 cm⁻¹.", "On the zone's boundary, where a wave doubles the cell, the lowest mode at each point is 4i cm⁻¹ at q = (1/2, 0, 1/2), 13 cm⁻¹ at q = (1/2, 0, 0), 17 cm⁻¹ at q = (0, 0, 1/2), 51 cm⁻¹ at q = (0, 1/2, 0), 73 cm⁻¹ at q = (1/2, 1/2, 1/2), 85 cm⁻¹ at q = (0, 1/2, 1/2) and 86 cm⁻¹ at q = (1/2, 1/2, 0).", "The sums over the modes don't count as values, since they need every mode to be real. With every imaginary mode taken as a real one of the same size, the sums over the zone give a mean frequency of 355 cm⁻¹, a zero-point energy of 66.0 meV per atom, and at 298 K an entropy of 20.3 and a heat capacity of 19.2 J/(K·mol of atoms). The lowest gap in the spectrum runs from 668 to 728 cm⁻¹.", "The forces are those of its calculated antiferromagnetic order at 0 K.", "The dispersion's lines are in the reciprocal axes of the conventional cell, and run from Γ up to the wave that doubles the cell in which modes are counted, so each point also has the modes that are folded onto it. A point with * is interpolated, which is least sure for the lowest branches, and can make a real mode imaginary. At ζ = 0 the longitudinal modes have their shift for that direction.", "The remaining notes are on the crystal's structure and ground state.", "Another structure of this formula, one from OQMD in space group Pmmm, lies 67 meV per atom below the crystal.", "Another structure of this formula, one from the Materials Project in space group P4_2/mnm, lies 29 meV per atom below the crystal.", "Without a U, the gap in r²SCAN of a compound with moments on an open d shell can be several times too narrow."]}, "run_times": {"this_property": ["Our DFT code, r²SCAN single point, 130 runs (spin-polarised): from 17 s (36 atoms, 4×4×4 k-mesh) to 2.8 min (72 atoms, 32 k-points) on 16 vCPUs, summing to 2.8 h.", "Our DFT code, PBEsol+U single point, 2 runs (36 atoms, 3×3×3 k-mesh, spin-polarised): 34 to 40 s each on 4 vCPUs (Intel Xeon).", "Our DFT code, PBEsol+U single point (36 atoms, 96 k-points, spin-polarised): 41 s on 16 vCPUs (Intel Xeon).", "Our DFT code, PBEsol+U search for the lowest filling of the orbitals (36 atoms, 9 k-points, spin-polarised, light settings): 69 s on 4 vCPUs (Intel Xeon).", "Our DFT code, PBEsol+U relaxation (36 atoms, 3×3×3 k-mesh, spin-polarised, 6 steps): 39 s on 16 vCPUs (Intel Xeon).", "Our DFT code, PBEsol+U single point with band energies, 2 runs (36 atoms, 96 k-points, spin-polarised): 18 s (bands at 14 k-points) and 57 s (bands at 32 k-points) on 16 vCPUs.", "Our DFT code, PBEsol+U DFPT permittivity and Born charges with their ground state (36 atoms, 4×4×4 k-mesh, further k-points of its own for the field's response, spin-polarised): 3.0 min on 16 vCPUs (Intel Xeon).", "phonopy, phonon spectrum and thermal properties from given force constants (18 atoms): 8 s on 4 vCPUs (Intel Xeon).", "phonopy, phonon density of states from given force constants (18 atoms): 3 s on 4 vCPUs (Intel Xeon).", "phonopy, phonon dispersion from given force constants (18 atoms): 2 s on 4 vCPUs (Intel Xeon).", "Together these used 47 vCPU-hours."]}}